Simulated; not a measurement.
{"formula": "Pt12GaSn3", "space_group": "P4/mmm", "property": "Mössbauer parameters", "of": {"nucleus": "119Sn"}, "method": {"name": "r²SCAN", "program": "dft", "known_error": "In our tests its isomer shifts missed 27 measured ones by 0.12 mm/s on average, and its splittings were typically a quarter off, and too large for tin(II)."}, "notes": ["The parameters are for atoms at rest. Velocities are for the γ ray of 23.87 keV. The splitting has the sign of eQVzz, for the excited level's tabulated quadrupole moment Q of −132 mb (Stone, IAEA, INDC(NDS)-0833, 2021). A site's number counts its element's sites in the structure's order.", "The isomer shift is against CaSnO₃ or SnO₂, from the density at the nucleus by a straight line that is fitted to the measured shifts of 27 sites. How well it ranks similar crystals hasn't been tested.", "Spin–orbit coupling is left out, which can move the gradients at and beside Pt and Sn. In our tests it moved some heavy elements' by next to nothing, and Bi's in Bi₂Se₃ by over half."], "structure": {"cell": {"a": 3.999, "c": 15.964}, "sites": [["Pt", "1a", 0, 0, 0], ["Pt", "1b", 0, 0, 0.5], ["Pt", "2g", 0, 0, 0.2468], ["Pt", "4i", 0, 0.5, 0.1187], ["Pt", "4i", 0, 0.5, 0.373], ["Ga", "1c", 0.5, 0.5, 0], ["Sn", "1d", 0.5, 0.5, 0.5], ["Sn", "2h", 0.5, 0.5, 0.2442]], "relaxed_in": "r²SCAN", "starting_structure": "a calculated one from the Alexandria database"}, "values": {"sites": {"Sn1": {"isomer_shift_mm_per_s": 1.41, "quadrupole_splitting_mm_per_s": -0.05, "Vzz_1e21_V_per_m2": 0.62, "asymmetry": 0, "Vzz_axis": "along c"}, "Sn2": {"isomer_shift_mm_per_s": 1.43, "quadrupole_splitting_mm_per_s": -0.07, "Vzz_1e21_V_per_m2": 0.79, "asymmetry": 0, "Vzz_axis": "along c"}}, "mean_isomer_shift_mm_per_s": 1.43}, "ground_state": {"method": "r²SCAN", "program": "dft", "energy_above_hull_meV_per_atom": 0, "magnetic_order": "none"}, "notes_on_the_results": {"notes": ["By Löwdin's projections, Sn1's valence shell holds 1.45 s and 2.56 p electrons, of which the p orbital along the axis of Vzz holds 0.85 electrons, and the two across it 0.85 each on average; Sn2's valence shell holds 1.45 s and 2.56 p electrons, of which the p orbital along the axis of Vzz holds 0.85 electrons, and the two across it 0.86 each on average. These counts move charge from anions to cations, so they compare only between sites with like neighbours, and to about 0.03 electron. In our tests an imbalance of under 0.2 electron followed the gradient poorly. In a few test crystals an s electron was worth about +3.6 mm/s of shift, and a p electron −0.4.", "The remaining notes are on the crystal's structure and ground state.", "Spin–orbit coupling takes the ground state's density of states at the Fermi level from 0.35 to 0.43 per eV per atom."]}, "run_times": {"this_property": ["r²SCAN single point with electric field gradients (16 atoms, 726 k-points): 13 s on 16 vCPUs (AMD EPYC).", "r²SCAN single point with electric field gradients (16 atoms, 324 k-points): 34 s on 4 vCPUs (Intel Xeon).", "r²SCAN single point (16 atoms, 864 k-points): 49 s on 16 vCPUs (Intel Xeon).", "Together these used 19 vCPU-minutes."]}}